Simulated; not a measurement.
{"formula": "CoNiSb6", "space_group": "C2/m", "property": "Bader charges", "method": {"name": "r²SCAN, with Bader's analysis of the density", "program": "our DFT code", "known_error": "In our tests on over 100 crystals, our DFT code's and VASP's mean charges of an element differed by 0.01 e in the median, and by about 0.3 e at most, in perchlorates, where our DFT code's match a calculation with all the electrons."}, "notes": ["A Bader charge is not an oxidation state: in a salt it's usually smaller, and in an alloy it also counts how the atoms share the space.", "Our own script averages the atoms' charges, and gives any maximum of the density on a bond between two like atoms of a non-metal or metalloid to those atoms.", "Electrons between the atoms, as in an electride, count as an atom's unless the density has a maximum there.", "The values leave out spin–orbit coupling.", "The remaining notes are on the crystal's structure and ground state.", "r²SCAN puts the magnetic metals Cr, Fe and Co too low in energy beside many of their compounds, so one that has been made can seem unstable, most of all where that element is among its competing phases."], "values": {"mean_charges_e": {"Co": -0.23, "Ni": -0.25, "Sb": 0.08}, "mean_basin_volumes_Å3": {"Co": 13.7, "Ni": 14.1, "Sb": 26.8}}, "structure": {"cell": {"a": 12.863, "b": 9.122, "c": 9.12, "beta": 134.83}, "sites": [["Co", "4e", 0.25, 0.25, 0], ["Ni", "4f", 0.25, 0.25, 0.5], ["Sb", "4i", 0.1619, 0, 0.3207], ["Sb", "4i", 0.1671, 0, 0.0092], ["Sb", "8j", 0.0024, 0.3415, 0.8378], ["Sb", "8j", 0.1586, 0.1647, 0.6614]], "relaxed_in": "r²SCAN", "starting_structure": "a calculated one from the Materials Project"}, "ground_state": {"method": "r²SCAN", "program": "our DFT code", "energy_above_hull_meV_per_atom": 16, "magnetic_order": "none"}, "run_times": {"this_property": ["Our DFT code, r²SCAN single point with Bader charges (16 atoms, 256 k-points): 54 s on 16 vCPUs (Intel Xeon)."]}}